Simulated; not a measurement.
{"formula": "Mg4ZrN4", "space_group": "P-1", "property": "point defect", "of": {"defect": "Nb on Zr's site"}, "method": {"name": "HSE06 supercell at one k-point, with the atoms held where r²SCAN left them after a search in PBEsol, and corrected for its size", "program": "VASP 6.6.1, with our DFT code for the band gap and the permittivities, and pydefect 0.10.1 for the correction"}, "notes": ["Charges from +1 to −1 were calculated, in a supercell of 72 atoms whose images lie 10.4 Å apart. There, at one mean-value k-point, away from Γ, VASP relaxed ten defect structures with PBEsol, and then, with r²SCAN, the best at each charge that the defect held. A relaxation stops, often at its first step in the second functional, once it is predicted to gain under 4 meV more in the first or 8 meV in the second, and that gain is counted. One that runs out of steps may have up to 50 meV left. The size correction (after Kumagai and Oba) uses a static permittivity of 12.3 to 16.7 by axis.", "Only the nearest neighbours are listed, so longer bonds may be left out.", "The remaining notes are on the crystal's structure and ground state.", "The gap in r²SCAN is typically 20 to 30% too narrow, by our tests."], "caution": "Some of these results are doubtful; see the notes after them.", "structure": {"cell": {"a": 5.596, "b": 5.639, "c": 8.385, "alpha": 70.53, "beta": 81.18, "gamma": 67.37}, "sites": [["Mg", "2i", 0.2175, 0.3341, 0.2824], ["Mg", "2i", 0.2402, 0.5535, 0.9287], ["Mg", "2i", 0.2445, 0.9963, 0.0808], ["Mg", "2i", 0.2572, 0.7359, 0.5003], ["Zr", "2i", 0.2306, 0.1092, 0.7172], ["N", "2i", 0.0056, 0.0846, 0.3043], ["N", "2i", 0.0219, 0.3168, 0.8826], ["N", "2i", 0.3465, 0.3388, 0.4947], ["N", "2i", 0.4952, 0.8009, 0.8993]], "relaxed_in": "r²SCAN", "starting_structure": "a calculated one from the Materials Project"}, "values": {"host_band_gap_eV": 2.41, "stable_charges": [1, 0], "transition_levels": [{"charges": "+1/0", "above_valence_band_eV": 2.38, "below_conduction_band_eV": 0.03, "kind": "shallow donor"}]}, "ground_state": {"method": "r²SCAN", "program": "our DFT code", "energy_above_hull_meV_per_atom": 115, "magnetic_order": "none"}, "notes_on_the_results": {"notes": ["VASP then ran HSE06 on two of the defect's structures and on the perfect cell, with the atoms held. Those are the states that were stable in r²SCAN or might become so, with any other spin that lay lowest in PBEsol but that neither of the two could hold, and the hybrid hasn't tested any other charge. The valence-band top is the perfect cell's highest level, moved by r²SCAN's step from its k-point to the true top, and the gap of 2.4 eV is HSE06's by our DFT code.", "As the Fermi level rises through the gap, the defect's charge goes from +1 to 0. (+1/0) is shallow: no deeper state of its electron was found, and a hydrogen-like model with a calculated band mass of 0.38 free-electron masses binds it by roughly 0.026 eV. No negative state was found to be stable in the gap.", "Counting from the valence-band top, the study from r²SCAN's energies, in the same gap, has (+1/0) shallow, about 0.026 eV from the conduction-band bottom by a hydrogen-like model.", "At a charge of +1, it has 4 N at 1.95 to 2.01 Å, where Zr had 4 N at 2.05 to 2.12 Å.", "In HSE06 some of the charge is in a band at a charge of 0, so that state is left out.", "Where Nb has a partly filled d or f shell, its levels are less sure, since its structures and spins come from semilocal functionals, and a hybrid too can misplace such a shell. At a charge of −1 the extra electrons spread widely from each of the search's usual starting structures that settled in PBEsol, whose conduction band lies too low. So four distorted starting structures were relaxed again at a k-point where that band lies 0.51 eV higher. None gave a settled structure with those electrons localised in the gap. A DX centre isn't ruled out.", "These further numbers aren't settled. A state at a charge of 0 isn't counted, since some of the charge is in a band. If it is counted, then by HSE06's own states, at +1 and 0, (+1/0) lies 0.30 eV inside the conduction band. The energy of so spread an electron depends on the cell. At its one k-point, the perfect crystal's lowest empty level lies 0.70 eV above the conduction-band bottom, and the electron gains up to 0.14 eV by exchange with itself.", "A shallow level's depth isn't the hybrid's own, since the model takes its mass and permittivity from the study in r²SCAN. HSE06 often makes so wide a gap too narrow, by a few tenths of an eV or, in the widest, by over 2 eV, so levels may lie further from one edge or both than is given, and one just inside the true gap may be missed."], "on_the_method": {"known_error": "Twenty donors' levels were 0.13 eV from measured ones on average, but the eight deeper than 0.1 eV were 0.3 off and the worst 1.2."}}, "run_times": {"this_property": ["Our DFT code, r²SCAN single point (18 atoms, 48 k-points): 8 s on 4 vCPUs (AMD EPYC 9R45).", "Our DFT code, HSE06 single point with band energies (18 atoms, 48 k-points, bands at 2 k-points): 1.9 min on 16 vCPUs (AMD EPYC).", "Our DFT code, r²SCAN single point with band energies (18 atoms, 90 k-points, bands at 4 k-points): 8 s on 16 vCPUs (AMD EPYC).", "Our DFT code, r²SCAN DFPT Γ-point phonons, permittivity and Born charges with their ground state (18 atoms, 75 k-points, further k-points of its own for the field's response): 71 s on 16 vCPUs (AMD EPYC).", "pydefect, finite-size charge corrections, 11 runs: 2 to 3 s each on 4 vCPUs, summing to 24 s.", "Its runs, timed or not, include those on the perfect crystal, and the semilocal search for the defect's structures."]}}